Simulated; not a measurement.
{"formula": "La3Cu3As4", "space_group": "I-43d", "property": "spin–orbit splittings at the band edges", "method": {"name": "r²SCAN with spin–orbit coupling", "program": "dft", "known_error": "In our tests on 11 semiconductors with no atom heavier than tellurium, r²SCAN's split-off energies were typically 5% under the measured ones (in Carrier and Wei, arXiv:cond-mat/0403409), while its gaps are usually too narrow, and its spin splittings have had only one test against measurement (Sakano et al., arXiv:1205.3005)."}, "notes": ["The bands, and so the gap, were made self-consistent with spin–orbit coupling, with no atom moved."], "structure": {"cell": {"a": 9.44}, "sites": [["La", "12a", 0.375, 0, 0.25], ["Cu", "12b", 0.875, 0, 0.25], ["As", "16c", 0.0751, 0.0751, 0.0751]], "relaxed_in": "r²SCAN", "starting_structure": "a calculated one from the Open Quantum Materials Database"}, "values": {"r²SCAN_gap_without_the_coupling_eV": 0.72, "r²SCAN_gap_with_the_coupling_eV": 0.67, "valence_top_at": "Γ", "conduction_bottom_at": "Γ", "valence_split_off_energy_eV": 0.17, "valence_spin_splitting_meV": 0, "conduction_spin_splitting_meV": 0}, "ground_state": {"method": "r²SCAN", "program": "dft", "energy_above_hull_meV_per_atom": 106, "magnetic_order": "none"}, "notes_on_the_results": {"notes": ["Without the coupling, the valence edge at Γ is a threefold level. With it, the edge there is fourfold, counting spins, and a twofold level lies 170 meV lower, which is the split-off energy.", "Without the coupling, the conduction edge isn't a threefold level that lies clear of the other bands, so it gets no split-off energy.", "Spins at the valence edge: the band's two branches lie within 1 meV of each other. At Γ the level is fourfold, or nearly, so no one linear coefficient describes it.", "Spins at the conduction edge: the band's two branches lie within 1 meV of each other. At Γ the level is fourfold, or nearly, so no one linear coefficient describes it.", "The remaining notes are on the crystal's structure and ground state.", "At its size, the gap in r²SCAN is typically 20 to 40% too narrow, by our tests, and can be under half the real one."]}, "run_times": {"this_property": ["r²SCAN+SOC single point with band energies (20 atoms, 32 k-points, with a search for the band edges over many further k-points): 1.8 min on 16 vCPUs (AMD EPYC)."]}}